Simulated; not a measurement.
{"formula": "YbCrSb3", "space_group": "Pbcm", "property": "plasma frequency and Fermi velocity", "method": {"name": "r²SCAN", "program": "The DFT code and BoltzTraP2 26.3.1", "known_error": "In our tests on 28 metals, its plasma frequencies missed the measured ones by 13% in the median and were mostly too high, most of all in the magnets Fe and FeSn, at 1.7 and 2.6 times the measured."}, "notes": ["These are the figures of the magnetic order that is given, and can change much with that order.", "The remaining notes are on the crystal's structure and ground state.", "r²SCAN binds trivalent Yb too weakly, by about 0.6 eV for each Yb atom beyond its usual error, and divalent YbCl₂ by 0.4, in our tests against measurement. r²SCAN puts the magnetic metals Cr, Fe and Co too low in energy beside many of their compounds, so one that has been made can seem unstable, most of all where that element is among its competing phases.", "r²SCAN can give a metal moments that are too large, or that the real one lacks, and can choose the wrong order."], "caution": "Some of these results are doubtful; see the notes after them.", "structure": {"cell": {"a": 12.962, "b": 6.17, "c": 6.1}, "sites": [["Yb", "4d", 0.1863, 0.005, 0.25], ["Cr", "4c", 0.5971, 0.25, 0], ["Sb", "4c", 0.9967, 0.25, 0], ["Sb", "4d", 0.2739, 0.4883, 0.25], ["Sb", "4d", 0.4306, 0.1188, 0.25]], "relaxed_in": "r²SCAN", "starting_structure": "a measured one from the Crystallography Open Database"}, "values": {"plasma_frequency_eV": null, "rms_fermi_velocity_1e5_m_per_s": null, "resistivity_times_mean_free_path_1e-16_ohm_m2": null}, "ground_state": {"method": "r²SCAN", "program": "dft", "energy_above_hull_meV_per_atom": 22, "magnetic_order": "antiferromagnetic"}, "notes_on_the_results": {"notes": ["The sums over the Fermi surface are at 300 K, without spin–orbit coupling. The plasma frequency is Drude's, unscreened. All electrons are taken to have one mean free path λ, which isn't calculated. Correlations that make electrons heavier are left out. The figures below failed a check, so they are only a guide, and aren't given as values.", "The plasma frequency is 3.18 eV along b, 2.41 along c and 0.51 along a, with a root mean square of 2.32. The root-mean-square velocity is 3.52 × 10⁵ m/s. On their own k-mesh, these sums have 0.41 states per eV and atom at the Fermi level.", "The resistivity times λ is 24.9 × 10⁻¹⁶ Ω m² along b, 31.3 along c and 348 along a, with a harmonic mean of 40.0.", "These figures aren't quite converged: between the two densest k-meshes that were used, the lowest, the middle and the highest plasma frequency differ by 0.01, 0.14 and 0.17 eV, and their root mean square by 5%.", "These figures fail our check of the slopes at some points, where the interpolated ones are about 7% too shallow.", "r²SCAN puts ytterbium's filled 4f states too high, so the real crystal may be a semiconductor, with no Fermi surface.", "The remaining notes are on the crystal's structure and ground state.", "r²SCAN puts ytterbium's filled 4f states too high, which often closes a gap. In that functional the crystal's electrons nearly fill whole bands, so the real one may well be a semiconductor.", "Spin–orbit coupling takes the ground state's density of states at the Fermi level from 0.44 to 0.96 per eV per atom. So large a change may come from a sharp peak, and is then unreliable."]}, "run_times": {"this_property": ["r²SCAN single point with band energies, 32 runs (40 atoms, 98 k-points, spin-polarised): from 2.4 min (bands at 28 k-points) to 8.7 min (bands at 160 k-points) on 16 vCPUs (AMD EPYC), summing to 3.2 h.", "BoltzTraP2, band interpolation and Boltzmann transport, 6 runs (40 atoms): from 15 s (140 bands, 126 irreducible k-points) to 1.9 min (140 bands, 1,984 irreducible k-points) on 4 vCPUs (AMD EPYC), summing to 3.9 min.", "Together these used 51 vCPU-hours."]}}